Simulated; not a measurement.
{"formula": "Pd7Al2Sn", "space_group": "I4/mmm", "property": "optical response and colour of a metal", "method": {"name": "r²SCAN", "program": "dft", "known_error": "In our tests on 21 metals, its reflectance near 633 nm missed the measured one by 4 percentage points in the median, but by 19 to 28 in copper, TiN and AuAl₂, and in an earlier test by 38 in VN."}, "notes": ["The spectrum is that of independent particles, without local fields or spin–orbit coupling. The free electrons' damping isn't calculated, but taken as 0.1 eV. The transitions between bands are smeared by 0.1 eV, and their lifetimes, which would smooth peaks and dips, are left out.", "A reflectance is a flat surface's at normal incidence, and the colour is that of its mirror reflection in daylight. They and ε are means over polarisations. The film is free-standing and has that mean ε, and the sunlight is AM1.5G. The sphere is far smaller than the wavelength, and a value for a range is a mean over photon energy.", "The lowest plasmon is taken as the first energy at which ε₁ rises through zero with an ε₂ under 2, or under 5 if that zero is sharp."], "structure": {"cell": {"a": 4.059, "c": 19.473}, "sites": [["Pd", "2a", 0, 0, 0], ["Pd", "4d", 0, 0.5, 0.25], ["Pd", "8g", 0, 0.5, 0.1007], ["Al", "4e", 0, 0, 0.175], ["Sn", "2b", 0, 0, 0.5]], "relaxed_in": "r²SCAN", "starting_structure": "a calculated one from the Alexandria database"}, "values": {"unscreened_plasma_energy_of_free_electrons_eV": 4.48, "least_unscreened_plasma_energy_over_polarisations_eV": 4.23, "polarisation_of_plasmon_and_onset": "none, as they are those of the mean ε", "lowest_plasmon_eV": null, "interband_onset_eV": null, "reflectance_percent": {"450 nm": 56, "550 nm": 58, "633 nm": 59, "650 nm": 61}, "permittivity_at_633_nm": {"ε1": -6.2, "ε2": 16}, "interband_ε2": {"0.5 eV": 99, "0.75 eV": 55, "1 eV": 50, "1.25 eV": 37, "1.5 eV": 26, "2 eV": 16, "3 eV": 10, "5 eV": 5.2}, "plasmonic_quality_−ε1/ε2_at_633_nm": 0.38, "colour_CIELAB": {"L*": 81, "a*": -1, "b*": 2, "C*": 2}, "sunlight_absorbed_by_an_opaque_piece_percent": 35, "daylight_through_a_10_nm_film_percent": 26, "width_of_hyperbolic_range_eV": 0.0, "absorption_of_a_small_sphere_in_water_um2_per_um3": {"400 to 700 nm": 19, "700 to 1350 nm": 4.2}, "mean_interband_ε2_from_800_to_2500_nm": 50}, "ground_state": {"method": "r²SCAN", "program": "dft", "energy_above_hull_meV_per_atom": 92, "magnetic_order": "none"}, "notes_on_the_results": {"notes": ["The free electrons' plasma energy is 4.48 eV (4.6 across c and 4.2 along c). The mean ε₁ first rises through zero at 7.38 eV, but with an ε₂ of 3.0 that is too damped to count as a plasmon. With such a loss a zero counts only if its width is under a fifth of its energy, and this one's width is 3.95 eV. The mean ε has no plasmon up to 24 eV.", "Up to 8 eV, the mean ε₂ of the transitions between bands has a local peak of 101 at 0.5 eV. It is already over 1 at 0.3 eV, the lowest energy that is looked at, so no onset is given.", "The absorption of a small sphere of it in water has no strong, clear peak between 0.5 and 5 eV, but rises to 84 μm² per μm³ by 5 eV. The sphere's plasmon needs ε₁ near −3.5 and a small ε₂.", "From 7.16 eV to 7.87 eV, ε₁ is negative for one polarisation and positive for another, and that is the widest of several such stretches. But to count as hyperbolic it has to be larger in size than ε₂ in both, and no such range is 0.05 eV wide. Within that stretch it comes nearest at 7.44 eV, where ε is 0.38 + 2.8i across c and −0.43 + 3.3i along c."]}, "run_times": {"this_property": ["r²SCAN single point with independent-particle optics (10 atoms, 512 k-points, 159 bands, k·p interpolation between the k-points): 71 s on 4 vCPUs (AMD EPYC)."]}}